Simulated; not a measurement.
{"step": "CHCHC* → CHC* + CH*", "face": "TiN(100)", "about": "Part of a network of reactions for the thermal atomic layer deposition of TiN on itself. The slab was cut from the crystal at rev-vdW-DF2's lattice (a = 4.230 Å), and is 6.4 Å thick, with its lowest 50% of atoms held and N and Ti outermost. In rev-vdW-DF2 it had the lowest surface energy of 6 endings with the film's own formula, of 6 low-index faces that aren't polar, each in its smallest cell. In rev-vdW-DF2's tests of this slab with Cl, CO and an adatom, a finer k-mesh than the energies' moved an energy of adsorption by up to 0.03 eV (1.4%), a wider cell (where the site was the same) by 0.010 eV (0.5%), and more held layers by 0.12 eV (6.2%), where the percentages are of those energies' mean size. Its low work function can bring the program's warning of density in the vacuum, but 7.5 Å more vacuum moved the energies of NH₃, NH₂ and Br by under 0.001 eV (0.1% of their binding). Vibrations are taken on a rigid slab, so by the reduced mass the stretch of a bond to one of its N, other than H's, can be a quarter or more too low.", "method": "Plane-wave PAW DFT in our DFT code. rev-vdW-DF2 made the structures and vibrations, from starts that learned potentials proposed, and r²SCAN+rVV10, optB88-vdW and RPBE are single points on those structures. optB88-vdW is close kin to rev-vdW-DF2, so their agreement shows little, and RPBE has no dispersion, so it binds large fragments too weakly. A star marks what is adsorbed. Each fragment is alone in its cell on a clean face, where a film that grows is crowded and rough. Energies are electronic, with no zero-point energy unless they say so. The slab is Ti48N48, with its lowest 48 atoms held, in a cell of 1.07 nm² by 22.5 Å, with a dipole correction. Its k-mesh is 2×2 shifted for structures and 3×3 for energies, which are extrapolated from a Gaussian smearing of 0.2 eV. Each energy had a search for lower electronic states. rev-vdW-DF2's also tested for a magnet, and the other methods have spin only where it found one. Wavenumbers are with the slab held still, so by the reduced mass the stretch of a bond to one of its atoms is too low, by up to about half where that atom is much the lighter. Reactants and products are each at their lowest found, and apart, from runs that aren't among those timed here. Atoms count as bonded within 1.22 times the sum of their covalent radii plus 0.1 Å, and hollows of different stacking aren't told apart.", "search": "The learned potential PET-MAD began 18 scans and 40 guesses with the bonds half made, and refined the lowest, which it also tried at 24 other places. Another learned potential climbed from 32 copies of the lowest tops. DFT tried 3 of the lowest paths, and a lower one may exist. Moves between sites and conformers are taken to be faster than the step. One calculator jumped between all these structures, which is the likely cause of any warning on its trajectory's energy.", "known_errors": ["Against 15 barriers of small molecules on Ru, Rh, Ir and NiAl, derived from measurements (three are those of functionals that match molecular beams, one of them RPBE), the mean absolute error was 0.41 eV (46% of the mean size) in rev-vdW-DF2, 0.50 (55%) in r²SCAN+rVV10, 0.35 (39%) in optB88-vdW and 0.16 (18%) in RPBE. On average rev-vdW-DF2 put the 7 from the gas 0.56 eV (77%) too low, the 5 splittings on the surface 0.29 eV (31%) too low and the 3 recombinations 0.28 eV (22%) too high. In rev-vdW-DF2, 29 differences between them of over 0.2 eV (0.87 on average) were 58% off, and 86% had the right sign. So rev-vdW-DF2 missed our pass mark (0.2 eV and 25%, with differences under 50% off and 85% right in sign). RPBE met it. Trends between faces are barely tested. No measured case had a halogen, a precursor or a large ligand, or was on Mo or a silicide.", "A random 162 steps were searched again on PET-MAD alone, about three times as hard and from another seed. In rev-vdW-DF2 its top was over 0.1 eV lower (about 14% of a typical barrier) in 24, and that much higher in 11. Only 10 of the lower ones were converged saddles that lead to the products, and those were at most 0.5 eV lower.", "As a test of the program alone, VASP made r²SCAN+rVV10 single points on the same structures for 1099 steps of smaller fragments without spin. Its barriers differed from our DFT code's by a mean 0.004 eV (0.6% of their mean size), and by at most 0.03."], "outcome": "The top is a saddle that was converged on DFT's forces, with a negative curvature along its mode. DFT relaxations from its two sides gave the structures before and after it. Those could stop at 0.05 eV/Å, so either may be a shelf and no true minimum.", "top_above_the_reactants_eV": {"rev-vdW-DF2": 1.78, "r²SCAN+rVV10": 1.85, "optB88-vdW": 1.79, "RPBE": 1.85, "range": "0.07 eV, 4% of their mean size (0.07 eV without RPBE)"}, "reaction_energy_eV": {"rev-vdW-DF2": 1.28, "r²SCAN+rVV10": 1.26, "optB88-vdW": 1.2, "RPBE": 1.06, "range": "0.22 eV, 18% of their mean size (0.08 eV without RPBE)", "signs": "agree"}, "rates": {"about": "By transition-state theory, at kT/h over the highest in free energy of the top and the two sides, with no tunnelling, diffusion or count of equivalent paths. Where two fragments meet, a constant is per site, and is to be multiplied by both coverages. The adsorbate's atoms vibrate harmonically on a rigid slab, with imaginary modes and those under 50 cm⁻¹ raised to that, which understates the entropy of what is loosely bound.", "°C": [200, 300, 400], "forward": {"rev-vdW-DF2_zero_point_change_to_the_top_eV": -0.06, "rev-vdW-DF2_prefactor_over_the_top_at_300_°C_per_s": "4.0e+12", "log10_rate_constant_per_s": {"rev-vdW-DF2": [-5.8, -2.5, -0.2], "r²SCAN+rVV10": [-6.5, -3.1, -0.8], "optB88-vdW": [-5.9, -2.6, -0.3], "RPBE": [-6.5, -3.1, -0.8], "range": [0.7, 0.6, 0.6], "range_without_RPBE": [0.7, 0.6, 0.6]}}, "backward": {"rev-vdW-DF2_zero_point_change_to_the_top_eV": 0.05, "rev-vdW-DF2_prefactor_over_the_top_at_300_°C_per_s": "1.8e+11", "log10_rate_constant_per_s": {"rev-vdW-DF2": [5.5, 6.5, 7.1], "r²SCAN+rVV10": [4.5, 5.6, 6.4], "optB88-vdW": [4.5, 5.6, 6.4], "RPBE": [2.4, 3.9, 4.9], "range": [3.1, 2.6, 2.2], "range_without_RPBE": [1.0, 0.9, 0.7]}}}, "in_rev-vdW-DF2": {"apart": {"CHCHC*": "C to 1 N and 3 Ti; C to 1 Ti", "CH*": "C to 1 N and 2 Ti", "CHC*": "C to 1 Ti"}, "along_the_path": {"before": {"eV_against_the_top_on_the_structures_mesh": -1.35, "parting_C2–C4_Å": 1.5, "bonded": "C to 1 N and 2 Ti (×2); C to 1 Ti"}, "top": {"eV_against_the_top_on_the_structures_mesh": 0.0, "parting_C2–C4_Å": 1.94, "bonded": "C to 2 Ti; C to 1 Ti; C to 1 N and 2 Ti"}, "after": {"eV_against_the_top_on_the_structures_mesh": -0.41, "parting_C2–C4_Å": 2.87, "bonded": "C to 2 Ti; C to 1 Ti; C to 1 N and 2 Ti"}}, "at_the_top": {"bonds_to_the_slab_Å": {"C1–Ti(s)": [2.12, 2.3], "C2–Ti(s)": [2.27], "C4–N(s)": [1.44], "C4–Ti(s)": [2.16, 2.31]}, "own_bonds_Å": {"C1–C2": 1.31, "C2–H3": 1.09, "C4–H5": 1.1}, "bader_charge_e": -0.86, "bader_charges_e": {"C1": -0.5, "C2": -0.31, "H3": 0.06, "C4": -0.11, "H5": 0.01}, "work_function_eV": {"clean": 3.17, "with_it": 3.6}, "d_band_centre_of_the_bonded_atoms_when_clean_eV": 0.79, "largest_move_of_a_slab_atom_Å": 0.22, "wavenumbers_cm-1": "255i 211 310 364 382 419 534 600 679 819 1042 1177 1538 2940 3104", "structure_Å": "C1 0.00 0.00 1.74; C2 0.33 1.18 2.20; H3 0.56 1.56 3.19; C4 0.10 2.89 1.32; H5 0.44 3.48 2.18; Ti(s) -0.60 -1.14 0.06; Ti(s) 0.99 1.18 0.04; Ti(s) -1.56 2.93 -0.06; N(s) 0.63 3.34 0.05"}}, "run_times": ["a search for a fragment's poses with the learned potential PET-MAD (101 atoms): 669 s on 16 vCPUs (Intel Xeon).", "a search for a step's saddles with the learned potential PET-MAD (101 atoms): 1,282 s on 16 vCPUs (Intel Xeon).", "rev-vdW-DF2 search for a saddle and its ends in our DFT code, with the learned potential PET-MAD choosing the steps (101 atoms): 821 s on 16 vCPUs (AMD EPYC).", "rev-vdW-DF2 relaxation of a slab in our DFT code (96 atoms): 72 s on 16 vCPUs (Intel Xeon).", "rev-vdW-DF2 single point on a slab in our DFT code, with a search for lower electronic states, 3 runs (96 to 101 atoms): 50 to 867 s each on 16 vCPUs (AMD EPYC, Intel Xeon).", "r²SCAN+rVV10 single point on a slab in our DFT code, with a search for lower electronic states, 2 runs (96 to 101 atoms): 131 to 133 s each on 16 vCPUs (AMD EPYC).", "optB88-vdW single point on a slab in our DFT code, with a search for lower electronic states, 2 runs (96 to 101 atoms): 79 to 105 s each on 16 vCPUs (Intel Xeon).", "RPBE single point on a slab in our DFT code, with a search for lower electronic states, 2 runs (96 to 101 atoms): 47 to 62 s each on 16 vCPUs (AMD EPYC, Intel Xeon).", "searches for saddles and their ends with a learned potential, and not DFT (101 atoms): 20 s on one shared H100.", "rev-vdW-DF2 force constants of an adsorbate by finite differences in our DFT code (101 atoms): 676 s on 16 vCPUs (AMD EPYC)."]}